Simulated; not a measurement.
{"formula": "Y3Rh2", "space_group": "P4/mbm", "property": "relaxed structure and formation energy", "method": {"name": "r²SCAN", "program": "dft", "known_error": "On alloys and other crystals with few anions or none in our tests, it missed measured formation enthalpies by 0.05 eV per atom and volumes by 1.5% on average. Its competing phases and elements may have used any of our builds. Put on one zero, their energies agreed within 0.13 meV per atom in nine of ten, but about one magnetic run in fifty ended in another state."}, "notes": ["A learned potential took the relaxation's first steps, and DFT finished it. No distortion of lower symmetry was looked for, except any that an order of spins or orbitals brings, so the crystal may be unstable against one.", "The hull is built from a list of measured and predicted phases of these elements, in the same method. Most of those were relaxed by a learned potential and then loosely by DFT, which in a few left the potential's cell as it was.", "In our tests the cohesive energies of 22 transition metals missed by 0.4 eV per atom on average, and a compound carries its elements' errors in proportion.", "The states at the Fermi level are averaged over about 0.1 eV.", "A label such as Y1 counts that element's sites, in the structure's order.", "The formation energy is relative to hcp Y (ferromagnetic in r²SCAN, unlike the real metal; the moments lower that metal by about 40 meV per Y atom) and fcc Rh."], "caution": "Some of these results are doubtful; see the notes after them.", "structure": {"cell": {"a": 7.541, "c": 4.011}, "sites": [["Y", "2a", 0, 0, 0], ["Y", "4h", 0.1617, 0.6617, 0.5], ["Rh", "4g", 0.3617, 0.8617, 0]], "relaxed_in": "r²SCAN", "before_relaxation": {"source": "a calculated one from the Open Quantum Materials Database", "space_group": "P4/mbm", "cell": {"a": 7.601, "c": 3.976}, "sites": [["Y", "2a", 0, 0, 0], ["Y", "4h", 0.1618, 0.6618, 0.5], ["Rh", "4g", 0.3617, 0.8617, 0]]}}, "values": {"formation_energy_eV_per_atom": -0.714, "energy_above_hull_meV_per_atom": 50, "cohesive_energy_eV_per_atom": 5.36, "band_gap_eV": 0.0, "states_at_fermi_level_per_eV_per_atom": 0.58, "unenhanced_sommerfeld_coefficient_mJ_per_K2_per_mol_of_atoms": 1.38, "density_g_per_cm3": 6.88, "volume_Å3_per_atom": 22.81, "magnetic_order": "none", "dimensions_of_bonding": 3, "is_polar": false, "nearest_neighbours_Å": {"Y–Rh": 2.92}, "neighbours": {"Y1": "4 Rh at 2.92 Å and 8 Y at 3.47 Å [distorted cuboctahedron]", "Y2": "6 Rh (2 at 2.93 and 4 at 3.03 Å) and 5 Y (1 at 3.45 and 4 at 3.47 Å)", "Rh": "8 Y (2 at 2.92, 2 at 2.93 and 4 at 3.03 Å) and 1 Rh at 2.95 Å"}, "lowest_mixture_of_other_formulas": [{"formula": "Y5Rh3", "space_group": "P4/ncc", "share_of_atoms": 0.8, "formation_energy_eV_per_atom": -0.737, "structure_is_by_analogy": true}, {"formula": "YRh", "space_group": "Pm-3m", "share_of_atoms": 0.2, "formation_energy_eV_per_atom": -0.874, "structure_is_from": "the Materials Project"}], "energy_above_that_mixture_meV_per_atom": 50}, "measured": ["Measured on Rh2Y3 (I4/mcm): band gap 0 eV (a metal, no gap)."], "notes_on_the_results": {"notes": ["Another structure of this formula, one built by analogy with a form of Sm₃Rh₂, in space group R-3, lies 43 meV per atom below the crystal. That structure has a formation energy of −0.757 eV per atom and 23.4 Å³ per atom, and is listed with 15 atoms in its primitive cell. On its own mesh of k-points, that structure's gap is zero in r²SCAN.", "Another structure of this formula, one from the Materials Project in space group I4/mcm, lies 40 meV per atom below the crystal.", "No lower state came from starting with parallel spins."]}, "run_times": {"relaxation_and_ground_state": ["The learned potential PET-MAD, first guess at the structure, which DFT may not use (10 atoms): 11 s on 4 vCPUs (AMD EPYC).", "r²SCAN single point, 5 runs (10 atoms): from 15 s (54 k-points, spin-polarised) to 31 s (384 k-points) on 4 vCPUs (Intel Xeon), summing to 1.8 min.", "r²SCAN relaxation (10 atoms, 160 k-points, 6 steps): 40 s on 4 vCPUs (Intel Xeon).", "r²SCAN single point with band energies (10 atoms, 192 k-points, bands at 119 k-points): 8 s on 16 vCPUs (Intel Xeon).", "Together these used 13 vCPU-minutes."]}}